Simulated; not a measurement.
{"formula": "GdPt2AlSi", "space_group": "P4/nmm", "property": "Mössbauer parameters", "of": {"nucleus": "155Gd"}, "method": {"name": "r²SCAN", "program": "dft", "known_error": "In our tests its isomer shifts missed 17 measured ones by 0.02 mm/s on average, of a range of 0.7."}, "notes": ["The parameters are for atoms at rest. Velocities are for the γ ray of 86.5 keV. The coupling is eQVzz, for the ground level's tabulated quadrupole moment Q of +1270 mb (Stone, IAEA, INDC(NDS)-0833, 2021).", "The isomer shift is against a source in SmPd₃, from the density at the nucleus by a straight line that is fitted to the measured shifts of 17 sites. Thirteen of those sites are in closely related silicides, and none is in an oxide. In our tests on three metals, Vzz was 0.4 to 1.6 times the measured one.", "Spin–orbit coupling is left out, which can move the gradients at and beside Gd and Pt. In our tests it moved some heavy elements' by next to nothing, and Bi's in Bi₂Se₃ by over half.", "The gradients are those of the magnetic state, whose order, uneven filling of the orbitals or slight distortion can give a site a gradient or an asymmetry that the structure's symmetry forbids.", "The remaining notes are on the crystal's structure and ground state.", "r²SCAN can choose the wrong magnetic order in a metal."], "caution": "The crystal's structure or ground state is in some doubt; see the notes after the results.", "values": {"sites": {"Gd": {"isomer_shift_mm_per_s": 0.54, "quadrupole_coupling_mm_per_s": 3.93, "Vzz_1e21_V_per_m2": 8.94, "asymmetry": 0.02, "Vzz_axis": "along c"}}}, "structure": {"origin_choice": 2, "cell": {"a": 4.174, "c": 10.25}, "sites": [["Gd", "2c", 0.25, 0.25, 0.2471], ["Pt", "2a", 0.75, 0.25, 0], ["Pt", "2c", 0.25, 0.25, 0.6409], ["Al", "2b", 0.75, 0.25, 0.5], ["Si", "2c", 0.25, 0.25, 0.871]], "relaxed_in": "r²SCAN", "starting_structure": "a calculated one from the Open Quantum Materials Database"}, "ground_state": {"method": "r²SCAN", "program": "dft", "energy_above_hull_meV_per_atom": 0, "magnetic_order": "antiferromagnetic"}, "notes_on_the_results": {"notes": ["No hyperfine field is given, since in our tests at Eu and Gd its contact part was 3 to 8 times the whole measured field.", "The remaining notes are on the crystal's structure and ground state.", "In its magnetic order, a distortion strains the crystal by up to 0.2%, which is averaged out in the structure that is given."]}, "run_times": {"this_property": ["r²SCAN single point with electric field gradients, 2 runs (20 atoms, spin-polarised): 72 s (540 k-points) and 5.3 min (280 k-points) on 16 vCPUs."]}}